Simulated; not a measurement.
{"material": "KNbO₃/LaAl₀.₅Sc₀.₅O₃ on SrTiO₃(001)", "family": "junctions of perovskite oxides", "design": {"substrate": "SrTiO3", "face": "001", "first": "KNbO3", "second": "LaAl0.5Sc0.5O3"}, "junction": "KNbO₃/LaAl₀.₅Sc₀.₅O₃ on SrTiO₃(001)", "structure": "perovskite", "substrate": "SrTiO₃", "face": "(001)", "method": {"program": "dft", "version": "0.2.0 for most permittivities and relaxations of superlattices", "settings": "PAW at 520 eV. Each layer is relaxed in r²SCAN as a strained bulk crystal. Its band edges are those of a dielectric-dependent hybrid, which is PBE0 with its share of exact exchange set once to the inverse of the layer's electronic permittivity in r²SCAN. r²SCAN adds the shifts from a finer k-mesh and from spin–orbit coupling. The potentials at the atoms of an r²SCAN superlattice line up the two layers, whose middles are held while the interfaces relax, and the barriers are the mean of its two interfaces'."}, "check_against_measurements": {"summary": "The barrier for holes was compared with five measured junctions (Schafranek et al., 2011; Treske et al., 2015; Baniecki et al., 2017; Kim et al., 2019; Hoffmann et al., 2026), which are too few for a verdict. Two of the five are photoemission values that their authors think 0.3 and 0.4 eV too small, and two more junctions were left out since laboratories disagree. Its mean error was 0.58 eV in a value, more than the measured values' mean size of 0.34 eV, and 0.43 eV in a change between two junctions, which beats predicting no change (0.73 eV) only through one of the five. Two barriers calculated as 1.1 eV were measured as 0.16 and 0.30 eV, and one calculated as −0.54 eV as 0.15 eV. HSE06, which hadn't been chosen beforehand, did better on the same five, with 0.37 eV in a value and 0.16 eV in a change. The barrier for electrons did worse than predicting no change, with a mean error of 1.2 eV on six junctions, whose values were derived from valence offsets and gaps, or from tunnelling fits that their authors call underestimates (Kim et al., 2017 and 2019; Cho et al., 2021). Alloys and the gaps are unchecked.", "properties": {"barrier for holes": {"bar": "missed, with too few cases, an error in a change of 0.43 eV, against a bar of 0.35 and 0.73 for predicting no change, and an error in a value of 0.58 eV, against a bar of 0.17", "least_change_taken_as_resolved": "0.75 eV"}}, "failed": {"barrier for electrons": "an error in a change of 0.83 eV, against a bar of 0.13 and 0.27 for predicting no change"}}, "warnings": "An alloy is one small ordered cell, the interfaces are undoped, and the atoms don't vibrate. Whether a layer could be grown, or would relax its strain, separate or take another structure, is untested. Each bulk layer keeps a centre of inversion, so a ferroelectric is calculated unpolarised. The superlattice's free planes can polarise. In five junctions with a titanate, barring their moves in the plane changed the r²SCAN line-up by up to 0.05 eV. Relaxed in the DFT code's r²SCAN, eleven alloys' lattice constants lay from 0.1% below to 0.8% above the interpolated ones, so an alloy's strains can be out by that much. Two B cations in equal amounts are in rock-salt order, whose gap may be far from a random alloy's. The layers share an AO plane at one interface and a BO₂ plane at the other, and the barriers are the mean of the two. Those planes leave no charge even where the cations' valences differ, so any electron gas is left out.", "definitions": "The barrier for electrons is the second layer's conduction edge less the first's, and that for holes is the first's valence edge less the second's. Of the four methods, the last is the result, and the only one that the check against measurements speaks of. The substrate only sets the lattice in the plane. Strain is positive under tension, against a lattice that in an alloy is interpolated linearly between calculated ones.", "barriers_from_the_first_layer_into_the_second_eV": {"r²SCAN": {"electrons": 3.127, "holes": -0.255}, "HSE06": {"electrons": 3.314, "holes": -0.226}, "dielectric-dependent hybrid": {"electrons": 3.413, "holes": 0.018}, "that hybrid with spin–orbit coupling": {"electrons": 3.459, "holes": 0.014}}, "calculated_alignment": "between straddling and staggered, as one barrier is under 0.1 eV", "layers": [{"material": "KNbO₃", "is_an_ordered_model_of_an_alloy": false, "strains_along_the_cell_vectors_in_the_plane_percent": [-2.26, -2.26], "principal_strains_in_the_plane_percent": [-2.26, -2.26], "strain_along_the_growth_percent": 0.91, "mean_bonds_A": {"Nb–O": 1.974}, "mean_B_O_B_angles_degrees": {"in the plane": 179.7, "across the plane": 179.9}, "electronic_permittivity_r2scan": 5.63, "share_of_exact_exchange": 0.178, "orbitals_of_the_edges_r2scan": {"valence": {"O 2p": 0.999}, "conduction": {"Nb 4d": 1.0}}, "gap_eV": {"r²SCAN": 2.002, "HSE06": 2.894, "dielectric-dependent hybrid": 3.028, "that hybrid with spin–orbit coupling": 2.983}, "structure_before_relaxing_A": {"symbols": ["O", "O", "O", "O", "O", "O", "O", "O", "O", "O", "O", "O", "Nb", "Nb", "Nb", "Nb", "K", "K", "K", "K"], "cell": [[5.524, 0.0, 0.0], [0.0, 5.524, 0.0], [0.0, 0.0, 8.102603]], "positions": [[1.2429, 1.5191, -0.202594], [4.0049, 1.2429, 0.202594], [1.5191, 4.2811, -0.202594], [4.2811, 4.0049, 0.202594], [0.276161, 0.0, 2.025651], [2.485839, 2.762, 2.025651], [1.2429, 1.5191, 4.253895], [4.0049, 1.2429, 3.848708], [1.5191, 4.2811, 4.253895], [4.2811, 4.0049, 3.848708], [-0.276161, 0.0, 6.076952], [3.038161, 2.762, 6.076952], [0.0, 0.0, 0.0], [2.762, 2.762, 0.0], [0.0, 0.0, 4.051302], [2.762, 2.762, 4.051302], [2.762, 0.0, 2.025651], [0.0, 2.762, 2.025651], [2.762, 0.0, 6.076952], [0.0, 2.762, 6.076952]]}, "structure_after_relaxing_A": {"symbols": ["O", "O", "O", "O", "O", "O", "O", "O", "O", "O", "O", "O", "Nb", "Nb", "Nb", "Nb", "K", "K", "K", "K"], "cell": [[5.524, 0.0, 0.0], [0.0, 5.524, 0.0], [0.0, 0.0, 8.064634]], "positions": [[1.378053, 1.383935, 8.0637], [4.140053, 1.378065, 0.000934], [1.383947, 4.145935, 8.0637], [4.145947, 4.140065, 0.000934], [0.001094, 0.00026, 2.016159], [2.760906, 2.76226, 2.016159], [1.378053, 1.383935, 4.033251], [4.140053, 1.378065, 4.031383], [1.383947, 4.145935, 4.033251], [4.145947, 4.140065, 4.031383], [5.522906, -0.00026, 6.048476], [2.763094, 2.76174, 6.048476], [0.0, -0.0, 0.0], [2.762, 2.762, 0.0], [0.0, -0.0, 4.032317], [2.762, 2.762, 4.032317], [2.762119, 2.6e-05, 2.016159], [-0.000119, 2.762026, 2.016159], [2.761881, -2.6e-05, 6.048476], [0.000119, 2.761974, 6.048476]]}}, {"material": "LaAl₀.₅Sc₀.₅O₃", "is_an_ordered_model_of_an_alloy": true, "strains_along_the_cell_vectors_in_the_plane_percent": [-0.43, -0.43], "principal_strains_in_the_plane_percent": [-0.43, -0.43], "strain_along_the_growth_percent": 0.42, "mean_bonds_A": {"Al–O": 1.915, "Sc–O": 2.076}, "mean_B_O_B_angles_degrees": {"in the plane": 158.4, "across the plane": 156.7}, "electronic_permittivity_r2scan": 4.55, "share_of_exact_exchange": 0.22, "orbitals_of_the_edges_r2scan": {"valence": {"O 2p": 0.952, "La 5p": 0.022, "La 5d": 0.021}, "conduction": {"O 2p": 0.032, "Sc 3d": 0.364, "La 5d": 0.092, "La 4f": 0.507}}, "gap_eV": {"r²SCAN": 4.874, "HSE06": 5.983, "dielectric-dependent hybrid": 6.459, "that hybrid with spin–orbit coupling": 6.456}, "structure_before_relaxing_A": {"symbols": ["O", "O", "O", "O", "O", "O", "O", "O", "O", "O", "O", "O", "Al", "Sc", "Sc", "Al", "La", "La", "La", "La"], "cell": [[5.524, 0.0, 0.0], [0.0, 5.524, 0.0], [0.0, 0.0, 7.866435]], "positions": [[1.2429, 1.5191, -0.196662], [4.0049, 1.2429, 0.196662], [1.5191, 4.2811, -0.196662], [4.2811, 4.0049, 0.196662], [0.276198, 0.0, 1.966609], [2.485802, 2.762, 1.966609], [1.2429, 1.5191, 4.12988], [4.0049, 1.2429, 3.736555], [1.5191, 4.2811, 4.12988], [4.2811, 4.0049, 3.736555], [-0.276198, 0.0, 5.899826], [3.038198, 2.762, 5.899826], [0.0, 0.0, 0.0], [2.762, 2.762, 0.0], [0.0, 0.0, 3.933218], [2.762, 2.762, 3.933218], [2.762, 0.0, 1.966609], [0.0, 2.762, 1.966609], [2.762, 0.0, 5.899826], [0.0, 2.762, 5.899826]]}, "structure_after_relaxing_A": {"symbols": ["O", "O", "O", "O", "O", "O", "O", "O", "O", "O", "O", "O", "Al", "Sc", "Sc", "Al", "La", "La", "La", "La"], "cell": [[5.524, 0.0, 0.0], [0.0, 5.524, 0.0], [0.042972, 0.0, 7.878562]], "positions": [[1.208747, 1.481484, 7.572752], [4.059708, 1.175678, 0.304617], [1.507263, 4.348322, 7.573945], [4.358225, 4.042516, 0.30581], [0.410314, 0.06125, 1.888813], [2.373172, 2.82325, 2.050468], [1.319194, 1.586322, 4.243898], [3.949261, 1.280516, 3.633471], [1.617711, 4.243484, 4.245091], [4.247777, 3.937678, 3.634664], [5.156658, -0.06125, 5.989749], [3.193799, 2.70075, 5.828094], [0.0, 0.0, 0.0], [2.762, 2.762, 0.0], [0.021486, 0.0, 3.939281], [2.783486, 2.762, 3.939281], [2.808732, -0.123189, 1.976517], [-0.025247, 2.638811, 1.962764], [2.758239, 0.123189, 5.902045], [0.068218, 2.885189, 5.915798]]}}], "superlattice": {"thicknesses_A": {"KNbO₃": 22.2, "LaAl₀.₅Sc₀.₅O₃": 25.6}, "atoms_held": [1, 3, 6, 8, 11, 14, 17, 20, 23, 26, 29, 31, 34, 36, 39, 42, 45, 48, 51, 53, 56, 59, 63, 66, 70, 73, 76, 79, 82, 85, 89, 92, 95, 98, 102, 105, 108, 111, 115, 118], "structure_before_relaxing_A": {"symbols": ["O", "O", "O", "O", "O", "O", "O", "O", "O", "O", "O", "O", "O", "O", "O", "O", "O", "O", "O", "O", "O", "O", "O", "O", "O", "O", "O", "O", "O", "O", "O", "O", "O", "Nb", "Nb", "Nb", "Nb", "Nb", "Nb", "Nb", "Nb", "Nb", "Nb", "Nb", "K", "K", "K", "K", "K", "K", "K", "K", "K", "K", "K", "O", "O", "O", "O", "O", "O", "O", "O", "O", "O", "O", "O", "O", "O", "O", "O", "O", "O", "O", "O", "O", "O", "O", "O", "O", "O", "O", "O", "O", "O", "O", "O", "O", "O", "O", "O", "O", "O", "O", "Al", "Al", "Al", "Sc", "Sc", "Sc", "Sc", "Sc", "Sc", "Sc", "Al", "Al", "Al", "La", "La", "La", "La", "La", "La", "La", "La", "La", "La", "La", "La", "La"], "cell": [[5.524, 0.0, 0.0], [0.0, 5.524, 0.0], [0.139659, 0.0, 47.78307]], "positions": [[1.517712, 1.383935, 47.782136], [1.378053, 1.383935, 8.0637], [1.378053, 1.383935, 16.128334], [4.140053, 1.378065, 8.065568], [4.140053, 1.378065, 16.130202], [1.523606, 4.145935, 47.782136], [1.383947, 4.145935, 8.0637], [1.383947, 4.145935, 16.128334], [4.145947, 4.140065, 8.065568], [4.145947, 4.140065, 16.130202], [5.525094, 0.00026, 2.016159], [5.525094, 0.00026, 10.080793], [5.525094, 0.00026, 18.145427], [2.760906, 2.76226, 2.016159], [2.760906, 2.76226, 10.080793], [2.760906, 2.76226, 18.145427], [1.378053, 1.383935, 4.033251], [1.378053, 1.383935, 12.097885], [1.378053, 1.383935, 20.162519], [4.140053, 1.378065, 4.031383], [4.140053, 1.378065, 12.096017], [4.140053, 1.378065, 20.160651], [1.383947, 4.145935, 4.033251], [1.383947, 4.145935, 12.097885], [1.383947, 4.145935, 20.162519], [4.145947, 4.140065, 4.031383], [4.145947, 4.140065, 12.096017], [4.145947, 4.140065, 20.160651], [5.522906, 5.52374, 6.048476], [5.522906, 5.52374, 14.11311], [2.763094, 2.76174, 6.048476], [2.763094, 2.76174, 14.11311], [2.763094, 2.76174, 22.177744], [0.0, 0.0, -0.0], [5.524, 0.0, 8.064634], [5.524, 0.0, 16.129268], [2.762, 2.762, 8.064634], [2.762, 2.762, 16.129268], [5.524, 0.0, 4.032317], [5.524, 0.0, 12.096951], [5.524, 0.0, 20.161585], [2.762, 2.762, 4.032317], [2.762, 2.762, 12.096951], [2.762, 2.762, 20.161585], [2.762119, 2.6e-05, 2.016159], [2.762119, 2.6e-05, 10.080793], [2.762119, 2.6e-05, 18.145427], [5.523881, 2.762026, 2.016159], [5.523881, 2.762026, 10.080793], [5.523881, 2.762026, 18.145427], [2.761881, 5.523974, 6.048476], [2.761881, 5.523974, 14.11311], [5.524119, 2.761974, 6.048476], [5.524119, 2.761974, 14.11311], [5.524119, 2.761974, 22.177744], [1.176518, 1.481484, 23.841574], [1.21949, 1.481484, 31.720136], [1.262462, 1.481484, 39.598698], [4.070451, 1.175678, 24.452001], [4.113423, 1.175678, 32.330563], [4.156395, 1.175678, 40.209125], [4.059708, 1.175678, 0.304617], [1.475034, 4.348322, 23.842767], [1.518006, 4.348322, 31.721329], [1.560978, 4.348322, 39.599891], [4.368968, 4.042516, 24.453194], [4.41194, 4.042516, 32.331756], [4.454912, 4.042516, 40.210318], [4.358225, 4.042516, 0.30581], [0.421057, 0.06125, 26.036197], [0.464029, 0.06125, 33.914759], [0.507001, 0.06125, 41.793321], [2.383915, 2.82325, 26.197852], [2.426887, 2.82325, 34.076414], [2.469859, 2.82325, 41.954976], [1.329937, 1.586322, 28.391282], [1.372909, 1.586322, 36.269844], [1.415881, 1.586322, 44.148406], [3.960004, 1.280516, 27.780855], [4.002976, 1.280516, 35.659417], [4.045948, 1.280516, 43.537979], [1.628454, 4.243484, 28.392475], [1.671426, 4.243484, 36.271037], [1.714398, 4.243484, 44.149599], [4.25852, 3.937678, 27.782048], [4.301492, 3.937678, 35.66061], [4.344464, 3.937678, 43.539172], [5.124429, 5.46275, 22.258571], [5.167401, 5.46275, 30.137133], [5.210373, 5.46275, 38.015695], [5.253345, 5.46275, 45.894257], [3.204542, 2.70075, 29.975478], [3.247514, 2.70075, 37.85404], [3.290486, 2.70075, 45.732602], [5.534743, 0.0, 24.147384], [5.577715, 0.0, 32.025946], [5.620687, 0.0, 39.904508], [2.772743, 2.762, 24.147384], [2.815715, 2.762, 32.025946], [2.858687, 2.762, 39.904508], [2.762, 2.762, 0.0], [5.556229, 0.0, 28.086665], [5.599201, 0.0, 35.965227], [5.642173, 0.0, 43.843789], [2.794229, 2.762, 28.086665], [2.837201, 2.762, 35.965227], [2.880173, 2.762, 43.843789], [2.819475, 5.400811, 26.123901], [2.862447, 5.400811, 34.002463], [2.905419, 5.400811, 41.881025], [5.509496, 2.638811, 26.110148], [5.552468, 2.638811, 33.98871], [5.59544, 2.638811, 41.867272], [2.72601, 0.123189, 22.170867], [2.768982, 0.123189, 30.049429], [2.811954, 0.123189, 37.927991], [2.854926, 0.123189, 45.806553], [5.602961, 2.885189, 30.063182], [0.121933, 2.885189, 37.941744], [0.164905, 2.885189, 45.820306]]}, "structure_after_relaxing_A": {"symbols": ["O", "O", "O", "O", "O", "O", "O", "O", "O", "O", "O", "O", "O", "O", "O", "O", "O", "O", "O", "O", "O", "O", "O", "O", "O", "O", "O", "O", "O", "O", "O", "O", "O", "Nb", "Nb", "Nb", "Nb", "Nb", "Nb", "Nb", "Nb", "Nb", "Nb", "Nb", "K", "K", "K", "K", "K", "K", "K", "K", "K", "K", "K", "O", "O", "O", "O", "O", "O", "O", "O", "O", "O", "O", "O", "O", "O", "O", "O", "O", "O", "O", "O", "O", "O", "O", "O", "O", "O", "O", "O", "O", "O", "O", "O", "O", "O", "O", "O", "O", "O", "O", "Al", "Al", "Al", "Sc", "Sc", "Sc", "Sc", "Sc", "Sc", "Sc", "Al", "Al", "Al", "La", "La", "La", "La", "La", "La", "La", "La", "La", "La", "La", "La", "La"], "cell": [[5.524, 0.0, 0.0], [0.0, 5.524, 0.0], [0.139659, 0.0, 47.78307]], "positions": [[1.308543, 1.500393, 47.401029], [1.378053, 1.383935, 8.0637], [1.391074, 1.366912, 16.111885], [4.140053, 1.378065, 8.065568], [4.147656, 1.382409, 16.141382], [1.640061, 4.351588, 47.385392], [1.383947, 4.145935, 8.0637], [1.372529, 4.124616, 16.118679], [4.145947, 4.140065, 8.065568], [4.133784, 4.141318, 16.133183], [5.629645, 0.007023, 2.006549], [5.525094, 0.00026, 10.080793], [5.555899, -0.007466, 18.140788], [2.671672, 2.769997, 2.104881], [2.760906, 2.76226, 10.080793], [2.726323, 2.757358, 18.14486], [1.379631, 1.363098, 4.09302], [1.378053, 1.383935, 12.097885], [1.237944, 1.504573, 20.220908], [4.154924, 1.375232, 4.022924], [4.140053, 1.378065, 12.096017], [3.933644, 1.147355, 20.169779], [1.363965, 4.139789, 4.094187], [1.383947, 4.145935, 12.097885], [1.597882, 4.341706, 20.31697], [4.143541, 4.154541, 4.023969], [4.145947, 4.140065, 12.096017], [4.325629, 3.95648, 20.086096], [5.504705, 5.523393, 6.060154], [5.522906, 5.52374, 14.11311], [2.774753, 2.761471, 6.084799], [2.763094, 2.76174, 14.11311], [2.901371, 2.756323, 22.074158], [-0.050746, 0.008803, 0.098811], [5.524, 0.0, 8.064634], [5.528047, -0.007552, 16.144708], [2.762, 2.762, 8.064634], [2.7621, 2.755195, 16.101195], [5.53158, -0.007887, 4.118059], [5.524, 0.0, 12.096951], [5.513454, -0.013262, 20.206999], [2.756877, 2.753956, 4.00275], [2.762, 2.762, 12.096951], [2.778984, 2.750223, 20.138436], [2.769675, -0.016947, 2.065096], [2.762119, 2.6e-05, 10.080793], [2.760441, -0.017344, 18.1093], [5.503794, 2.743759, 2.064896], [5.523881, 2.762026, 10.080793], [5.528971, 2.738704, 18.102315], [2.762934, 5.521702, 6.069125], [2.761881, 5.523974, 14.11311], [5.521726, 2.75946, 6.069121], [5.524119, 2.761974, 14.11311], [5.55599, 2.741214, 22.285671], [1.488287, 1.187213, 23.994036], [1.21949, 1.481484, 31.720136], [1.271771, 1.475901, 39.581145], [4.282081, 1.323583, 24.380319], [4.113423, 1.175678, 32.330563], [4.164261, 1.188361, 40.182115], [3.949497, 1.134852, 0.007969], [1.36815, 4.181707, 24.034793], [1.518006, 4.348322, 31.721329], [1.552337, 4.340459, 39.582807], [4.179226, 4.2644, 24.365055], [4.41194, 4.042516, 32.331756], [4.443154, 4.05455, 40.185011], [4.405804, 3.937518, 0.00257], [0.363319, 0.032078, 26.082898], [0.464029, 0.06125, 33.914759], [0.503135, 0.060067, 41.733723], [2.446625, 2.787364, 26.222346], [2.426887, 2.82325, 34.076414], [2.473129, 2.826754, 41.911331], [1.301568, 1.630491, 28.378904], [1.372909, 1.586322, 36.269844], [1.410074, 1.585385, 44.055486], [3.928615, 1.246698, 27.832698], [4.002976, 1.280516, 35.659417], [4.045186, 1.288057, 43.489737], [1.680168, 4.288972, 28.364448], [1.671426, 4.243484, 36.271037], [1.703988, 4.246048, 44.060598], [4.319648, 3.892812, 27.795754], [4.301492, 3.937678, 35.66061], [4.339812, 3.939344, 43.496645], [5.353493, 5.501033, 22.140592], [5.173862, 5.457586, 30.147244], [5.210373, 5.46275, 38.015695], [5.288856, 5.478262, 45.766228], [3.196268, 2.714414, 29.982191], [3.247514, 2.70075, 37.85404], [3.240641, 2.699562, 45.667214], [5.595007, -0.018572, 24.209862], [5.577715, 0.0, 32.025946], [5.618182, 0.002716, 39.874262], [2.783404, 2.734896, 24.188296], [2.815715, 2.762, 32.025946], [2.859763, 2.764408, 39.879694], [2.74732, 2.790246, 0.012509], [5.551836, 0.017747, 28.102098], [5.599201, 0.0, 35.965227], [5.649212, 0.002316, 43.7499], [2.814181, 2.768771, 28.097095], [2.837201, 2.762, 35.965227], [2.865495, 2.76986, 43.786421], [2.796763, 5.455675, 26.134013], [2.862447, 5.400811, 34.002463], [2.899897, 5.406972, 41.831422], [5.545999, 2.716322, 26.074539], [5.552468, 2.638811, 33.98871], [5.600518, 2.647409, 41.820054], [2.787149, -0.041808, 22.421339], [2.772345, 0.133817, 30.053435], [2.811954, 0.123189, 37.927991], [2.866209, 0.149791, 45.704376], [5.603829, 2.897797, 30.056682], [0.121933, 2.885189, 37.941744], [0.11686, 2.884412, 45.71383]]}}, "run_times": ["r²SCAN relaxation of a strained layer in the DFT code, 4 runs (20 atoms): 18 to 124 s each on 16 vCPUs (AMD EPYC, Intel Xeon).", "r²SCAN bands and permittivity of a strained layer in the DFT code, 2 runs (20 atoms): 104 to 137 s each on 16 vCPUs (Intel Xeon).", "r²SCAN, HSE06, dielectric-dependent hybrid and spin–orbit levels of a strained layer in the DFT code, 2 runs (20 atoms): 104 to 169 s each on 16 vCPUs (AMD EPYC, Intel Xeon).", "r²SCAN relaxation of the superlattice (120 atoms): 249 s on 16 vCPUs (AMD EPYC)."]}